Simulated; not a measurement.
{"formula": "CsYZnTe3", "space_group": "Cmcm", "property": "effective masses", "method": {"name": "r²SCAN+rVV10 without spin–orbit coupling or phonons, as the bare bands' conductivity masses, averaged over each edge's carriers at 300 K", "program": "The DFT code and BoltzTraP2 26.3.1", "known_error": "In our tests against HSE06 with spin–orbit coupling, r²SCAN's mean masses were 8% off for the electrons of 12 semiconductors and 13% off for the holes of nine, which were mostly too light."}, "notes": ["A carrier's mass is the harmonic mean over directions.", "The distance to the next band is the least at one k-point, among the states within 0.1 eV of the edge.", "Spin–orbit coupling on its heavy atoms can change the masses markedly.", "Coordinates of k are in the reciprocal axes of the conventional cell.", "The remaining notes are on the crystal's structure and ground state.", "The gap in r²SCAN+rVV10 is typically 20 to 30% too narrow, by our tests.", "With spin–orbit coupling a gap in r²SCAN+rVV10 is usually too narrow, so it needn't be nearer the real one than the gap without."], "caution": "Some of these results are doubtful; see the notes after them.", "values": {"electron_mass_mₑ": 0.56, "electron_masses_by_direction_mₑ": {"along a": 0.23, "along c": 1.2, "along b": 4.9}, "electron_density_of_states_mass_mₑ": 1.2, "effective_density_of_conduction_states_at_300_K_per_cm3": 3.1e+19, "conduction_bottom_at": "zone-boundary point k = (0, 1, 0)", "distance_to_the_next_conduction_band_eV": 0.21, "hole_mass_mₑ": 0.46, "hole_masses_by_direction_mₑ": {"along a": 0.19, "along c": 1.3, "along b": 2.4}, "hole_density_of_states_mass_mₑ": 0.75, "effective_density_of_valence_states_at_300_K_per_cm3": 1.6e+19, "valence_top_at": "Γ", "distance_to_the_next_valence_band_eV": 0.13}, "structure": {"cell": {"a": 4.385, "b": 16.731, "c": 11.638}, "sites": [["Cs", "4c", 0, 0.2557, 0.25], ["Y", "4a", 0, 0, 0], ["Zn", "4c", 0, 0.5404, 0.25], ["Te", "4c", 0, 0.9419, 0.25], ["Te", "8f", 0, 0.3768, 0.5574]], "relaxed_in": "r²SCAN+rVV10", "starting_structure": "a measured one from the Crystallography Open Database"}, "ground_state": {"method": "r²SCAN+rVV10", "program": "dft", "energy_above_hull_meV_per_atom": 0, "magnetic_order": "none"}, "notes_on_the_results": {"notes": ["The conduction band comes within 0.02 eV of its bottom at Γ too.", "HSE06 puts a band edge in another valley, so the masses may differ from these."]}, "run_times": {"this_property": ["r²SCAN+rVV10 single point with band energies, 6 runs (12 atoms, 24 k-points): from 9 s (bands at 28 k-points) to 23 s (bands at 209 k-points) on 16 vCPUs (AMD EPYC), summing to 1.9 min.", "BoltzTraP2, band interpolation and Boltzmann transport (12 atoms, 6 bands, 571 irreducible k-points): 13 s on 4 vCPUs (AMD EPYC).", "Together these used 32 vCPU-minutes."]}}